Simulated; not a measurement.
{"formula": "Li2Te", "space_group": "Fm-3m", "property": "relaxed structure and ground state", "method": {"name": "BLYP", "program": "dft", "in_general": "The crystal is relaxed with density functional theory in a plane-wave PAW code, using BLYP, a GGA functional, with spin. DFT starts from a learned potential's guess (PET-MAD or PET-OMat) where that lies near the starting structure, and from the starting structure too where the guess goes far. A few collinear magnetic orders are tried wherever a moment survives, and the relaxation keeps the starting symmetry unless such an order lowers it. All this is at 0 K, for perfectly ordered crystals, without zero-point energy, spin–orbit coupling, a Hubbard U or long-range dispersion forces.", "caveats": ["Spin–orbit coupling, which is left out, may narrow this gap. In our tests on 257 tellurides, pooled over methods from PBE and r²SCAN to hybrids and G₀W₀, it took 0.2 eV off the gap in the median, and up to 0.6."]}, "structure": {"cell": {"a": 6.608}, "sites": [["Li", "8c", 0.25, 0.25, 0.25], ["Te", "4a", 0, 0, 0]], "relaxed_in": "BLYP", "starting_structure": "a measured one from the Crystallography Open Database", "before_relaxation": {"space_group": "Fm-3m", "cell": {"a": 6.504}, "sites": [["Li", "8c", 0.25, 0.25, 0.25], ["Te", "4a", 0, 0, 0]]}}, "values": {"volume_Å3_per_atom": 24.05, "density_g_per_cm3": 3.26, "formation_energy_eV_per_atom": -1.175, "band_gap_eV": 2.8, "least_direct_gap_eV": 3.21, "magnetic_order": "none"}, "measured": ["Measured at an unlisted temperature: a = 6.504 Å (Zintl et al., Zeitschrift für Elektrochemie und angewandte physikalische Chemie 40, 588, 1934; COD 1010875). Cells that old were often given in kX units, and so may be 0.2% too short. The relaxed volume is 4.9% larger."], "notes_on_the_results": {"notes": ["Relaxed Li₂Te: space group Fm-3m, 3 atoms in the primitive cell, 24.05 Å³ per atom, 3.26 g/cm³", "Neighbours: Li has 4 Te at 2.86 Å [LiTe₄ tetrahedron]. Te has 8 Li at 2.86 Å [TeLi₈ cube]. The shortest Li–Li distance is 3.30 Å.", "Formation energy: −1.175 eV per atom, from bcc Li (space group Im-3m) and trigonal Te (space group P3_121).", "Magnetism: no moments survive from a start with parallel spins.", "Band gap (BLYP): 2.80 eV, indirect, from Γ to X. The least direct gap is 3.21 eV, at Γ. Spin–orbit coupling, which is left out, may narrow this gap. In our tests on 257 tellurides, pooled over methods from PBE and r²SCAN to hybrids and G₀W₀, it took 0.2 eV off the gap in the median, and up to 0.6."]}, "run_times": {"this_calculation": ["BLYP single point, 2 runs (3 atoms): 4 s (5×5×5 k-mesh, spin-polarised) and 4 s (8×8×8 k-mesh) on 4 vCPUs (AMD EPYC).", "BLYP relaxation (3 atoms, 5×5×5 k-mesh, 6 steps): 6 s on 4 vCPUs (AMD EPYC).", "BLYP single point with band energies, 2 runs (3 atoms, 5×5×5 k-mesh): 3 s (bands at 11 k-points) and 4 s (bands at 47 k-points) on 4 vCPUs (AMD EPYC).", "Together these used 84 vCPU-seconds."]}}